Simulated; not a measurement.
{"formula": "Cs2TaBr2Cl4", "space_group": "I4/mmm", "property": "Bader charges", "method": {"name": "r²SCAN+rVV10, with Bader's analysis of the density", "program": "our DFT code", "known_error": "In our tests on over 100 crystals, our DFT code's and VASP's mean charges of an element differed by 0.01 e in the median, and by about 0.3 e at most, in perchlorates, where our DFT code's match a calculation with all the electrons."}, "notes": ["A Bader charge is not an oxidation state: in a salt it's usually smaller, and in an alloy it also counts how the atoms share the space.", "Our own script averages the atoms' charges, and gives any maximum of the density on a bond between two like atoms of a non-metal or metalloid to those atoms.", "The values leave out spin–orbit coupling.", "The remaining notes are on the crystal's structure and ground state.", "Without a U, the gap in r²SCAN+rVV10 of a compound with moments on an open d shell can be several times too narrow.", "The magnetic orders were compared without spin–orbit coupling, which is strong on Ta, and can change which is lowest.", "r²SCAN+rVV10 can choose the wrong magnetic order, or give one to a crystal that really has none."], "caution": "The crystal's structure or ground state is in some doubt; see the notes after the results.", "values": {"mean_charges_e": {"Cs": 0.87, "Ta": 2.22, "Br": -0.63, "Cl": -0.67}, "mean_basin_volumes_Å3": {"Cs": 36.0, "Ta": 12.6, "Br": 35.9, "Cl": 31.0}}, "structure": {"cell": {"a": 7.367, "c": 10.36}, "sites": [["Cs", "4d", 0, 0.5, 0.25], ["Ta", "2a", 0, 0, 0], ["Br", "4e", 0, 0, 0.2501], ["Cl", "8h", 0.2311, 0.2311, 0]], "relaxed_in": "r²SCAN+rVV10", "starting_structure": "a calculated one, made by putting other elements into a structure from the Materials Project or the Crystallography Open Database and relaxing it with the learned potential PET-OMat"}, "ground_state": {"method": "r²SCAN+rVV10", "program": "our DFT code", "energy_above_hull_meV_per_atom": 0, "magnetic_order": "ferromagnetic", "kind_of_order_is_decided_in_this_method": false}, "notes_on_the_results": {"notes": ["The remaining notes are on the crystal's structure and ground state.", "The crystal's relaxation began in space group Fmmm with 9 atoms in the primitive cell, and ended within 0.03 Å of the higher symmetry of space group I4/mmm.", "The magnetic order is undecided, since the lowest states are too close to rank with confidence.", "The gap depends on the order: in r²SCAN+rVV10 and on the same k-points, another state, with opposed spins and no net moment, has a gap that is 0.20 eV wider.", "A distortion to a lower symmetry strains the crystal by up to 0.3% and shifts atoms by up to 0.02 Å, which is averaged out in the structure that is given."]}, "run_times": {"this_property": ["Our DFT code, r²SCAN+rVV10 single point with Bader charges (18 atoms, 64 k-points, spin-polarised): 1.7 min on 16 vCPUs (Intel Xeon)."]}}